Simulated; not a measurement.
{"step": "Hf(MeCp)* + H* → Hf* + MeCpH*", "abbreviations": {"MeCpH": "1-methylcyclopentadiene, C6H8", "MeCp": "methylcyclopentadienyl, C6H7"}, "face": "HfSi(210)", "about": "Part of a network of reactions for the thermal atomic layer deposition of HfSi on itself. The slab was cut from the crystal at rev-vdW-DF2's lattice (a = 6.878, b = 3.778, c = 5.234 Å), and is 6.0 Å thick, with its lowest 42% of atoms held and Si outermost. In rev-vdW-DF2 it had the lowest surface energy of 39 endings of 9 low-index faces that aren't polar, each in its smallest cell, at chemical potentials midway between those of the film's equilibria with its two neighbouring solids. In rev-vdW-DF2's tests of this slab with Cl, CO and an adatom, a finer k-mesh than the energies' moved an energy of adsorption by up to 0.004 eV (0.2%), a wider cell (where the site was the same) by 0.009 eV (0.5%), and more held layers by 0.07 eV (4.1%), where the percentages are of those energies' mean size.", "method": "Plane-wave PAW DFT in our DFT code. rev-vdW-DF2 made the structures and vibrations, from starts that learned potentials proposed, and r²SCAN+rVV10, optB88-vdW and RPBE are single points on those structures. optB88-vdW is close kin to rev-vdW-DF2, so their agreement shows little, and RPBE has no dispersion, so it binds large fragments too weakly. A star marks what is adsorbed. Each fragment is alone in its cell on a clean face, where a film that grows is crowded and rough. Energies are electronic, with no zero-point energy unless they say so. The slab is Hf24Si24, with its lowest 20 atoms held, in a cell of 1.07 nm² by 25 Å, with a dipole correction. Its k-mesh is 2×2 shifted for structures and 3×3 for energies, which are extrapolated from a Gaussian smearing of 0.2 eV. Each energy had a search for lower electronic states. rev-vdW-DF2's also tested for a magnet, and the other methods have spin only where it found one. Wavenumbers are with the slab held still, so by the reduced mass the stretch of a bond to one of its atoms is too low, by up to about half where that atom is much the lighter. Reactants and products are each at their lowest found, and apart, from runs that aren't among those timed here. Atoms count as bonded within 1.22 times the sum of their covalent radii plus 0.1 Å, and hollows of different stacking aren't told apart.", "search": "The learned potential PET-MAD began 64 scans, and refined the lowest, which it also tried at 24 other places. Another learned potential climbed from 32 copies of the lowest tops. DFT tried 3 of the lowest paths, and a lower one may exist. Moves between sites and conformers are taken to be faster than the step. One calculator jumped between all these structures, which is the likely cause of any warning on its trajectory's energy.", "known_errors": ["Against 15 barriers of small molecules on Ru, Rh, Ir and NiAl, derived from measurements (three are those of functionals that match molecular beams, one of them RPBE), the mean absolute error was 0.41 eV (46% of the mean size) in rev-vdW-DF2, 0.50 (55%) in r²SCAN+rVV10, 0.35 (39%) in optB88-vdW and 0.16 (18%) in RPBE. On average rev-vdW-DF2 put the 7 from the gas 0.56 eV (77%) too low, the 5 splittings on the surface 0.29 eV (31%) too low and the 3 recombinations 0.28 eV (22%) too high. In rev-vdW-DF2, 29 differences between them of over 0.2 eV (0.87 on average) were 58% off, and 86% had the right sign. So rev-vdW-DF2 missed our pass mark (0.2 eV and 25%, with differences under 50% off and 85% right in sign). RPBE met it. Trends between faces are barely tested. No measured case had a halogen, a precursor or a large ligand, or was on Mo or a silicide.", "In all 26 whole reactions that were checked against tabulated enthalpies (of metal halides, carbonyls and RuO₄), all four methods put the way from the gaseous precursor to the film too far uphill, by a mean 1.6 to 1.9 eV a molecule (47% to 57% of the mean size). Their spread doesn't show this error, and how it's shared among the steps is unknown.", "A random 162 steps were searched again on PET-MAD alone, about three times as hard and from another seed. In rev-vdW-DF2 its top was over 0.1 eV lower (about 14% of a typical barrier) in 24, and that much higher in 11. Only 10 of the lower ones were converged saddles that lead to the products, and those were at most 0.5 eV lower.", "As a test of the program alone, VASP made r²SCAN+rVV10 single points on the same structures for 1099 steps of smaller fragments without spin. Its barriers differed from our DFT code's by a mean 0.004 eV (0.6% of their mean size), and by at most 0.03."], "outcome": "On the lowest proposed path DFT couldn't converge this step's saddle, so the barrier is only an estimate, which may be too high or too low. The top is no stationary point: DFT relaxed it with its reacting coordinates held where PET-MAD's path was highest, and with springs on any other bond within the adsorbate that was about to part. ", "reaction_energy_eV": {"rev-vdW-DF2": 2.09, "r²SCAN+rVV10": 2.41, "optB88-vdW": 2.11, "RPBE": 2.41, "range": "0.32 eV, 14% of their mean size (0.32 eV without RPBE)", "signs": "agree"}, "in_rev-vdW-DF2": {"apart": {"Hf(MeCp)*": "Hf to 4 Hf and 2 Si", "H*": "H to 2 Hf", "Hf*": "Hf to 4 Hf and 2 Si", "MeCpH*": "C to 1 Hf (×2); C to 2 Hf; C to 1 Si"}, "at_the_top": {"bonds_to_the_slab_Å": {"Hf1–Si(s)": [2.49, 2.77], "Hf1–Hf(s)": [3.01, 3.13, 3.16, 3.73]}, "own_bonds_Å": {"C2–C6": 1.49, "C6–C7": 1.5, "C7–C9": 1.5, "C9–C11": 1.36, "C6–C13": 1.36, "C11–C13": 1.46}, "bader_charge_e": 0.37, "bader_charges_e": {"Hf1": 0.47, "C2": 0.03, "C6": -0.02, "C7": -0.0, "C9": -0.06, "C11": -0.08, "C13": -0.05}, "work_function_eV": {"clean": 4.4, "with_it": 3.56}, "d_band_centre_of_the_bonded_atoms_when_clean_eV": 1.42, "largest_move_of_a_slab_atom_Å": 0.43, "wavenumbers_cm-1": "23i 32 35 46 50 65 76 91 146 148 232 313 317 507 605 662 798 801 852 863 875 926 964 998 1002 1075 1082 1150 1215 1274 1310 1338 1362 1419 1425 1498 1591 2808 2900 2948 2992 3010 3065 3100 3119", "structure_Å": "Hf1 0.00 0.00 1.32; C2 0.39 -6.43 3.57; H3 0.82 -7.07 4.36; H4 0.37 -7.05 2.65; H5 -0.64 -6.19 3.84; C6 1.20 -5.20 3.36; C7 2.65 -5.22 2.95; H8 2.77 -5.80 2.01; C9 3.00 -3.77 2.77; H10 4.00 -3.41 2.52; C11 1.91 -3.02 3.08; H12 1.89 -1.93 3.11; C13 0.80 -3.90 3.43; H14 -0.21 -3.57 3.68; H15 3.29 -5.71 3.69; Si(s) -0.25 -0.31 -1.13; Hf(s) 2.13 0.94 -0.82; Hf(s) -1.76 -2.49 -0.84; Hf(s) 1.50 -2.20 -0.33; Hf(s) -0.80 2.33 -0.41; Si(s) -2.46 0.19 0.06"}}, "run_times": ["a search for a fragment's poses with the learned potential PET-MAD (62 atoms): 438 s on 16 vCPUs (AMD EPYC).", "a search for a step's saddles with the learned potential PET-MAD (63 atoms): 2,994 s on 16 vCPUs (AMD EPYC).", "rev-vdW-DF2 search for a saddle and its ends in our DFT code, with the learned potential PET-MAD choosing the steps (63 atoms): 1,468 s on 16 vCPUs (AMD EPYC).", "rev-vdW-DF2 relaxation of a slab in our DFT code (48 atoms): 69 s on 16 vCPUs (Intel Xeon).", "rev-vdW-DF2 single point on a slab in our DFT code, with a search for lower electronic states, 3 runs (48 to 63 atoms): 46 to 224 s each on 16 vCPUs (AMD EPYC).", "r²SCAN+rVV10 single point on a slab in our DFT code, with a search for lower electronic states, 2 runs (48 to 63 atoms): 94 to 161 s each on 16 vCPUs (AMD EPYC).", "optB88-vdW single point on a slab in our DFT code, with a search for lower electronic states, 2 runs (48 to 63 atoms): 55 s each on 16 vCPUs (AMD EPYC, Intel Xeon).", "RPBE single point on a slab in our DFT code, with a search for lower electronic states, 2 runs (48 to 63 atoms): 33 to 55 s each on 16 vCPUs (AMD EPYC).", "searches for saddles and their ends with a learned potential, and not DFT (63 atoms): 18 s on one shared H100.", "rev-vdW-DF2 force constants of an adsorbate by finite differences in our DFT code, 3 runs (63 atoms): 505 to 906 s each on 16 vCPUs (AMD EPYC, Intel Xeon)."]}